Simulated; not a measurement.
{"title": "The residual resistivity of Cu (fcc) with Pd on sites of Cu, 25.0 for each 100 of all its sites", "composition, at.%": {"Cu": 75.0, "Pd": 25.0}, "the perfect crystal": "Cu (fcc), Fm-3m (225)", "series": ["The residual resistivity of Cu (fcc) with Pd on sites of Cu", "The residual resistivity of Cu (fcc) with defects, about 25 for each 100 of all the crystal's sites", "The residual resistivity of metals with Pd on sites of the host, about 25 for each 100 of all the crystal's sites"], "method": "The Kubo–Greenwood formula, summed by our own script on the levels and velocities of plane-wave PAW DFT in VASP 6.6.1, in r²SCAN, PBEsol and LDA, all on structures that PBEsol relaxed at 400 eV on 2×2×2 k-points. Each method has one self-consistent run on each cell, on 8 other inequivalent k-points, at 400 eV, with a Gaussian smearing of 0.1 eV and the PBE PAW datasets Cu and Pd. These cells have no spin, since PBEsol, begun with parallel moments, had kept none over 0.15 μB by the end of its relaxation, though its iterations can lose weak ones. A periodic cell conducts perfectly by itself, so each one's conductivity, as a mean over directions, was summed with an added scattering rate η of 0.1 to 0.5 eV (a Lorentzian's half width), and fitted to 1/(ρ + aη) + cη. The result is the cells' mean ρ, and the extrapolation is our own. The atoms are at rest, so it leaves out phonons, as well as grain boundaries, surfaces, spin–orbit coupling and localisation beyond the cell.", "structures found by": "Three supercells of different shapes each had 208 Cu sites. In each, 52 random Cu atoms were replaced by Pd. Each cell was shaken and relaxed on the learned potential PET-MAD, and PBEsol then relaxed its atoms and its cell. The disorder is frozen in, and wasn't annealed. We didn't calculate whether the crystal would hold so much, or would hold it in this form, so a real film may instead have other defects, clusters or a second phase.", "our tests": "We compared about 680 of our results with about 3 defects for each 100 sites, in PBEsol, with the dilute limit by another method and program, which they needn't match exactly. In hosts with ample carriers, about 530 defects with no spin gave a median of 0.99 times that limit, with four fifths between 0.78 and 1.22 times, and all between 0.3 and 2.5. Another 70 weak scatterers, whose limit is under 5 µΩ·cm, gave 0.8 to 2.3 times, and 34 that were run with spin 0.2 to 1.9. In semimetals and other hosts with few carriers, 46 gave 0.1 to 3.3 times. That leaves out the cases that we call unresolved and ten whose guests lay in another place, and no larger amount was compared. The functionals share these errors, so their spread is no bound on them.", "lab check": "This method narrowly passed its lab check on crystals. r²SCAN (or PBEsol, for three with moments) was off by a factor of 1.32 on average, where our limit for passing is 1.35, against the measured residual resistivities of 21 crystals with 2 to 26% of vacancies or solutes. It gave 0.6 to 1.3 times the measured value, but 3.5 times for one nitride whose perfect crystal is unstable. It put in the right order all ten pairs that differ only in amount, and whose measured values differ by over 20%. None had interstitials or exchanged atoms, and none was of NiAl, TiN, Ru, Mo, Rh or Ir.", "results": {"r²SCAN": {"the residual resistivity, in µΩ·cm": 12.4, "the same from each cell alone, µΩ·cm": [12.7, 12.5, 11.9], "the same from η of 0.2 to 0.6 eV, µΩ·cm": 13.8, "the same for the perfect crystal, which should give zero, µΩ·cm": 0.0, "states at the Fermi level, per eV and atom": 0.31, "the perfect crystal's states there": 0.29}, "PBEsol": {"the residual resistivity, in µΩ·cm": 12.9, "the same from each cell alone, µΩ·cm": [13.3, 13.1, 12.4], "the same from η of 0.2 to 0.6 eV, µΩ·cm": 14.6, "the same for the perfect crystal, which should give zero, µΩ·cm": 0.0, "states at the Fermi level, per eV and atom": 0.34, "the perfect crystal's states there": 0.31}, "LDA": {"the residual resistivity, in µΩ·cm": 13.2, "the same from each cell alone, µΩ·cm": [13.5, 13.4, 12.7], "the same from η of 0.2 to 0.6 eV, µΩ·cm": 14.8, "the same for the perfect crystal, which should give zero, µΩ·cm": 0.0, "states at the Fermi level, per eV and atom": 0.33, "the perfect crystal's states there": 0.31}}, "the methods' range, as % of their mean": 6, "the resistivity over the number of defects for each 100 of all the sites, µΩ·cm": {"r²SCAN": 0.5, "PBEsol": 0.52, "LDA": 0.53}, "each element's rough share of the states at the Fermi level within the atoms' spheres, in r²SCAN, %": {"Cu": 58, "Pd": 42}, "the relaxed cells, in PBEsol": {"density, g/cm³": 10.1, "the perfect crystal's density, g/cm³": 9.37, "swelling over the perfect crystal with as many sites, % by volume (unsure by 0.5 points or more)": 8.3, "the largest principal strain of any cell against the perfect crystal, at equal volumes, % (unsure by up to 2 points)": 0.3, "rms move of the atoms from their sites, Å": 0.08, "shortest and typical distance from an atom of the first element to the nearest of the second, Å": {"Pd–Pd": [2.59, 2.64], "Pd–Cu": [2.5, 2.54], "Cu–Cu": [2.45, 2.51]}}, "the first cell": {"vectors, Å": [[3.656, -9.14, 9.154], [3.654, -7.308, -10.98], [12.768, 5.472, -0.001]], "atoms, Å": [["Cu", 16.43, -3.62, -9.13], ["Cu", 16.4, -5.39, -7.31], ["Cu", 14.6, -11.04, -3.69], ["Cu", 16.42, -9.22, -3.67], ["Cu", 14.59, -12.78, -1.83], ["Cu", 16.43, -11.03, -1.85], ["Cu", 18.27, -9.22, -1.82], ["Cu", 10.98, -5.37, -9.15], ["Cu", 12.77, -3.6, -9.15], ["Cu", 14.64, -1.87, -9.15], ["Cu", 9.12, -9.19, -7.36], ["Cu", 12.82, -5.4, -7.35], ["Cu", 14.6, -3.61, -7.33], ["Cu", 9.13, -11.02, -5.55], ["Cu", 12.83, -7.33, -5.53], ["Cu", 14.59, -5.42, -5.55], ["Cu", 16.41, -3.65, -5.52], ["Cu", 9.1, -12.79, -3.66], ["Cu", 11.02, -11.02, -3.7], ["Cu", 12.77, -9.19, -3.69], ["Cu", 14.58, -7.37, -3.68], ["Cu", 16.39, -5.47, -3.71], ["Cu", 9.11, -14.66, -1.82], ["Cu", 12.77, -11.01, -1.84], ["Cu", 14.57, -11.01, 0.02], ["Cu", 18.25, -7.41, 0.01], ["Cu", 5.44, -7.32, -9.13], ["Cu", 9.16, -3.64, -9.14], ["Cu", 5.46, -9.13, -7.32], ["Cu", 7.29, -7.38, -7.31], ["Cu", 9.18, -5.44, -7.39], ["Cu", 10.97, -3.6, -7.35], ["Cu", 12.78, -1.86, -7.28], ["Cu", 14.62, -0.07, -7.31], ["Cu", 5.48, -10.92, -5.54], ["Cu", 7.29, -9.19, -5.58], ["Cu", 9.13, -7.35, -5.59], ["Cu", 12.8, -3.62, -5.54], ["Cu", 14.6, -1.84, -5.51], ["Cu", 7.3, -10.97, -3.74], ["Cu", 10.97, -7.35, -3.71], ["Cu", 14.6, -3.65, -3.74], ["Cu", 7.31, -12.89, -1.8], ["Cu", 11.02, -9.17, -1.86], ["Cu", 12.76, -7.39, -1.87], ["Cu", 14.61, -5.53, -1.84], ["Cu", 7.3, -14.66, 0.01], ["Cu", 9.11, -12.86, 0.02], ["Cu", 11.02, -10.98, 0.0], ["Cu", 12.76, -9.17, 0.02], ["Cu", 14.59, -7.41, 0.01], ["Cu", 16.44, -5.55, 0.01], ["Cu", 12.8, -10.94, 1.81], ["Cu", 14.58, -9.16, 1.86], ["Cu", 16.44, -7.42, 1.85], ["Cu", 3.64, -7.33, -7.33], ["Cu", 5.4, -5.5, -7.33], ["Cu", 7.34, -3.6, -7.38], ["Cu", 5.43, -7.35, -5.57], ["Cu", 9.16, -3.6, -5.57], ["Cu", 10.94, -1.78, -5.53], ["Cu", 12.77, -0.02, -5.52], ["Cu", 5.45, -9.17, -3.77], ["Cu", 9.12, -5.49, -3.75], ["Cu", 12.79, -1.8, -3.76], ["Cu", 14.58, -0.01, -3.73], ["Cu", 5.48, -11.02, -1.85], ["Cu", 9.13, -7.38, -1.86], ["Cu", 12.78, -3.68, -1.85], ["Cu", 10.98, -7.37, 0.01], ["Cu", 7.28, -12.87, 1.86], ["Cu", 11.0, -9.13, 1.86], ["Cu", 12.78, -7.41, 1.88], ["Cu", 16.41, -3.66, 1.87], ["Cu", 12.81, -9.12, 3.7], ["Cu", 14.6, -7.39, 3.71], ["Cu", 3.61, -5.52, -5.55], ["Cu", 5.44, -3.65, -5.51], ["Cu", 3.63, -7.33, -3.75], ["Cu", 7.36, -3.63, -3.68], ["Cu", 9.14, -1.78, -3.66], ["Cu", 10.99, 0.02, -3.71], ["Cu", 12.83, 1.79, -3.65], ["Cu", 9.11, -3.57, -1.85], ["Cu", 12.81, 0.06, -1.87], ["Cu", 5.41, -9.14, 0.05], ["Cu", 9.12, -5.52, 0.07], ["Cu", 12.76, -1.82, 0.03], ["Cu", 7.27, -9.16, 1.87], ["Cu", 9.15, -7.38, 1.89], ["Cu", 14.58, -1.81, 1.86], ["Cu", 7.28, -10.92, 3.7], ["Cu", 9.13, -9.14, 3.71], ["Cu", 10.94, -7.38, 3.74], ["Cu", 12.78, -5.55, 3.73], ["Cu", 14.58, -3.7, 3.72], ["Cu", 12.76, -7.29, 5.48], ["Cu", 14.54, -5.49, 5.52], ["Cu", 14.57, 1.74, -5.52], ["Cu", 5.46, -1.78, -3.66], ["Cu", 7.25, 0.04, -3.64], ["Cu", 3.59, -5.42, -1.84], ["Cu", 7.31, -1.8, -1.86], ["Cu", 12.81, 3.69, -1.76], ["Cu", 3.65, -7.26, 0.08], ["Cu", 5.47, -5.43, 0.07], ["Cu", 7.36, -3.65, 0.05], ["Cu", 9.11, -1.81, 0.01], ["Cu", 11.0, 0.07, -0.02], ["Cu", 12.79, 1.93, 0.04], ["Cu", 5.43, -7.29, 1.85], ["Cu", 7.32, -5.43, 1.86], ["Cu", 9.12, -3.66, 1.89], ["Cu", 10.94, -1.85, 1.85], ["Cu", 5.47, -9.13, 3.69], ["Cu", 9.12, -5.49, 3.73], ["Cu", 10.92, -3.71, 3.74], ["Cu", 14.58, 0.07, 3.67], ["Cu", 5.48, -10.9, 5.56], ["Cu", 7.32, -9.15, 5.53], ["Cu", 9.13, -7.32, 5.53], ["Cu", 10.96, -5.53, 5.49], ["Cu", 12.76, -3.72, 5.54], ["Cu", 14.57, -1.85, 5.54], ["Cu", 10.93, -7.26, 7.31], ["Cu", 12.74, -5.48, 7.33], ["Cu", 14.56, -3.69, 7.37], ["Cu", 1.78, -3.58, -1.81], ["Cu", 3.63, -1.75, -1.81], ["Cu", 5.47, 0.02, -1.84], ["Cu", 9.14, 1.94, 0.01], ["Cu", 10.96, 3.72, 0.03], ["Cu", 3.65, -5.43, 1.87], ["Cu", 5.51, -3.66, 1.88], ["Cu", 7.36, -1.9, 1.85], ["Cu", 10.95, 1.97, 1.83], ["Cu", 5.48, -5.44, 3.65], ["Cu", 7.33, -3.71, 3.64], ["Cu", 9.21, -1.87, 3.64], ["Cu", 10.92, 0.04, 3.72], ["Cu", 7.33, -5.46, 5.52], ["Cu", 9.17, -3.73, 5.5], ["Cu", 10.91, -1.89, 5.54], ["Cu", 5.51, -9.13, 7.4], ["Cu", 7.35, -7.35, 7.34], ["Cu", 9.16, -5.51, 7.29], ["Cu", 1.81, -1.76, 0.04], ["Cu", 3.63, 0.02, 0.01], ["Cu", 5.5, 1.83, 0.0], ["Cu", 1.8, -3.58, 1.89], ["Cu", 3.62, -1.79, 1.89], ["Cu", 5.44, 0.0, 1.87], ["Cu", 3.65, -3.64, 3.64], ["Cu", 3.66, -5.43, 5.45], ["Cu", 3.66, -7.34, 7.41], ["Cu", 3.66, -7.31, -10.96], ["Pd", 16.38, -7.25, -5.47], ["Pd", 18.33, -7.34, -3.67], ["Pd", 10.96, -7.33, -7.42], ["Pd", 11.04, -9.22, -5.56], ["Pd", 11.01, -12.85, -1.86], ["Pd", 14.55, -9.24, -1.86], ["Pd", 16.42, -7.32, -1.84], ["Pd", 16.45, -9.25, 0.05], ["Pd", 7.28, -5.53, -9.09], ["Pd", 10.95, -5.47, -5.57], ["Pd", 9.17, -9.19, -3.74], ["Pd", 12.85, -5.52, -3.69], ["Pd", 9.15, -11.03, -1.86], ["Pd", 16.45, -3.75, -1.89], ["Pd", 7.33, -5.43, -5.64], ["Pd", 7.29, -7.34, -3.78], ["Pd", 10.94, -3.6, -3.72], ["Pd", 7.22, -9.17, -1.86], ["Pd", 10.85, -5.56, -1.87], ["Pd", 14.57, -1.81, -1.93], ["Pd", 7.25, -11.05, -0.01], ["Pd", 9.2, -9.13, 0.02], ["Pd", 12.79, -5.61, -0.04], ["Pd", 14.64, -3.65, 0.02], ["Pd", 9.12, -11.01, 1.87], ["Pd", 14.63, -5.61, 1.87], ["Pd", 16.43, -5.56, 3.77], ["Pd", 7.34, -1.81, -5.45], ["Pd", 5.42, -5.47, -3.76], ["Pd", 5.39, -7.24, -1.8], ["Pd", 7.42, -5.44, -1.83], ["Pd", 11.03, -1.75, -1.84], ["Pd", 7.28, -7.29, 0.12], ["Pd", 10.88, -3.65, 0.02], ["Pd", 14.56, 0.01, 0.02], ["Pd", 5.45, -11.01, 1.86], ["Pd", 10.91, -5.59, 1.93], ["Pd", 12.76, -3.69, 1.89], ["Pd", 16.37, -3.67, 5.6], ["Pd", 3.55, -3.59, -3.7], ["Pd", 5.5, -3.61, -1.84], ["Pd", 9.1, 0.06, -1.87], ["Pd", 11.01, 1.91, -1.83], ["Pd", 12.69, 0.08, 1.88], ["Pd", 7.32, -7.3, 3.65], ["Pd", 12.75, -1.87, 3.74], ["Pd", 3.61, -3.6, 0.06], ["Pd", 5.5, -1.78, 0.07], ["Pd", 7.3, 0.09, 0.04], ["Pd", 9.26, 0.05, 1.82], ["Pd", 3.6, -7.27, 3.65], ["Pd", 5.5, -7.28, 5.57]]}, "run_times": ["relaxations with the learned potential PET-MAD, and not DFT, 4 runs (208 atoms): 42 to 46 s each on 4 vCPUs (AMD EPYC).", "PBEsol test for moments, in VASP, 3 runs (208 atoms): 2,508 to 4,006 s each on 32 vCPUs (AMD EPYC).", "PBEsol relaxation, in VASP, 4 runs (208 atoms): 903 to 5,066 s each on 32 vCPUs (AMD EPYC, Intel Xeon).", "r²SCAN single point with optical matrix elements, in VASP, 6 runs (208 atoms): 2,275 to 9,001 s each on 32 vCPUs (AMD EPYC, Intel Xeon).", "PBEsol single point with optical matrix elements, in VASP, 6 runs (208 atoms): 2,152 to 5,346 s each on 32 vCPUs (AMD EPYC, Intel Xeon).", "LDA single point with optical matrix elements, in VASP, 6 runs (208 atoms): 2,284 to 8,283 s each on 32 vCPUs (AMD EPYC, Intel Xeon)."]}